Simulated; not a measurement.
{"formula": "InZr3N2", "space_group": "P6_3/mmc", "property": "band gap", "method": {"name": "HSE06, without phonons or spin–orbit coupling, but for the values that name the coupling", "program": "dft", "known_error": "In our tests HSE06 closed several narrow gaps, of up to 0.3 eV, and an optical one of 0.75 eV. A zero can also be false where the real crystal has a lower symmetry."}, "notes": ["The calculation keeps the crystal's symmetry, so it could miss a gap that needs orbitals or charges to order, or atoms to pair."], "structure": {"cell": {"a": 3.258, "c": 20.374}, "sites": [["In", "2b", 0, 0, 0.25], ["Zr", "2a", 0, 0, 0], ["Zr", "4f", "1/3", "2/3", 0.128], ["N", "4f", "1/3", "2/3", 0.5642]], "relaxed_in": "r²SCAN", "starting_structure": "a calculated one from the Open Quantum Materials Database"}, "values": {"band_gap_eV": 0.0, "band_gap_with_spin_orbit_eV": 0.0}, "ground_state": {"method": "r²SCAN", "program": "dft", "energy_above_hull_meV_per_atom": 26, "band_gap_eV": 0.0, "magnetic_order": "none"}, "notes_on_the_results": {"notes": ["When HSE06 is made self-consistent with spin–orbit coupling, there is still no gap."]}, "run_times": {"this_property": ["HSE06 single point with band energies (12 atoms, 128 k-points, bands at 7 k-points): 2.5 min on 16 vCPUs (AMD EPYC).", "r²SCAN+SOC single point with band energies (12 atoms, 200 k-points, with a search for the band edges over many further k-points): 32 s on 16 vCPUs (AMD EPYC).", "HSE06+SOC single point (12 atoms, 128 k-points): 6.4 min on 16 vCPUs (AMD EPYC).", "Together these used 2.5 vCPU-hours."]}}